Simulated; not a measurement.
{"formula": "KNiAu3(CN)6", "space_group": "P312", "property": "refractive index and optical absorption", "method": {"name": "r²SCAN by independent particles, moved to HSE06's gap, without excitons, local fields, phonons or spin–orbit coupling", "program": "dft", "known_error": "We have no test on magnets, and in our tests on 54 other crystals with direct gaps over 1.2 eV, it missed the refractive index measured below the gap by 3% on average."}, "notes": ["In a magnet one shift for all transitions is crude, and those within an ion's own shell, which colour many such crystals, are missing. If p, d or f levels of Au form a band edge, spin–orbit coupling mixes them, which can shrink the spread between polarisations.", "HSE06 can open a false gap in a magnetic chalcogenide, pnictide or intermetallic compound of V, Cr, Fe, Co or Ni that is really a metal, or make a real gap far too wide: in one of our tests three times the measured one.", "The onsets share the error of HSE06's gap. In our tests on 44 magnetic insulators of 3d metals, HSE06 missed the measured gap, mostly an edge of absorption, by 0.7 eV on average, and was usually too wide.", "The remaining notes are on the crystal's structure and ground state.", "With spin–orbit coupling a gap in r²SCAN is usually too narrow, so it needn't be nearer the real one than the gap without.", "r²SCAN can choose the wrong magnetic order, or give one to a crystal that really has none."], "caution": "Some of these results are doubtful; see the notes after them.", "structure": {"cell": {"a": 6.815, "c": 7.671}, "sites": [["K", "1a", 0, 0, 0], ["Ni", "1c", "1/3", "2/3", 0], ["Au", "3k", 0.8289, 0.1711, 0.5], ["C", "6l", 0.3398, 0.0093, 0.2853], ["N", "6l", 0.0923, 0.4267, 0.1623]], "relaxed_in": "r²SCAN", "starting_structure": "a calculated one from the Materials Project"}, "values": {"refractive_index_at_long_wavelengths": 1.96, "electronic_permittivity": 3.86, "refractive_index_at_589_nm": 2.07, "refractive_index_at_589_nm_by_polarisation": {"across c": 2.06, "along c": 2.09}, "birefringence_at_long_wavelengths": 0.09, "birefringence_at_589_nm": 0.031, "abbe_number": 9.9, "onset_of_direct_absorption_at_1_per_μm_eV": 2.89, "onset_above_band_gap_eV": 0.03, "onset_of_direct_absorption_at_10_per_μm_eV": 3.22, "direct_absorption_at_589_nm_per_μm": 0, "efficiency_of_an_ideal_solar_cell_0.5_μm_thick_by_direct_absorption_percent": 5.7}, "ground_state": {"method": "r²SCAN", "program": "dft", "energy_above_hull_meV_per_atom": 228, "magnetic_order": "ferromagnetic", "kind_of_order_is_decided_in_this_method": false}, "notes_on_the_results": {"notes": ["Every transition is moved up by 0.62 eV, which makes the least direct gap 2.87 eV, as in HSE06. That is also its band gap.", "The transition across r²SCAN's least direct gap, at Γ, is allowed: its Kane energy 2|p|²/m is 4.61 eV, as a mean over polarisations (6.9 across c and 0.00 along c). That is summed over the 2 transitions within about 0.03 eV of the lowest.", "Some polarisation reaches 1 per μm at 2.88 eV, and at 3.55 eV all of them do, a spread of 0.67 eV. By axis, it is first reached at 2.88 eV across c and 3.55 eV along c.", "Up to 10 eV, the mean ε₂, smoothed by 0.1 eV, has peaks of 3.5 at 4.1 eV and 4.0 at 7.3 eV.", "Sunlight (AM1.5G) offers 2.6 mA/cm² above the band gap of 2.87 eV, of which a film 500 nm thick on a mirror, with no reflection at its front, absorbs 2.4. With only the radiative loss of a perfect absorber with that gap, a film's efficiency would be 5.7%.", "Spin–orbit coupling, which is left out, narrows the band gap by an estimated 0.28 eV, and may move the onsets by as much. The Abbe number would be lower, with the edge so near to blue light.", "The remaining notes are on the crystal's structure and ground state.", "The magnetic order is undecided, since the lowest states are too close to rank with confidence.", "The gap depends on the order: in r²SCAN and on the same k-points, another state, with opposed spins and no net moment, has a gap that is 0.09 eV wider.", "Without a U, the gap in r²SCAN of a compound with moments on an open d shell can be several times too narrow."]}, "run_times": {"this_property": ["HSE06 single point with band energies (17 atoms, 3×3×3 k-mesh, bands at 3 k-points, spin-polarised): 41 s on 16 vCPUs (AMD EPYC).", "r²SCAN single point with independent-particle optics (17 atoms, 150 k-points, 75-point k-mesh for the optics, 137 bands, k·p interpolation between the k-points, spin-polarised): 45 s on 16 vCPUs (AMD EPYC).", "r²SCAN single point with independent-particle optics (17 atoms, 150 k-points, 1 k-point for the optics, 32 empty bands, spin-polarised): 38 s on 16 vCPUs (AMD EPYC).", "Together these used 33 vCPU-minutes."]}}